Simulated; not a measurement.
{"formula": "Cr2FePd8", "space_group": "C2/m", "property": "orbital make-up of the electronic states", "method": {"name": "r²SCAN, with Löwdin's projections of the states", "program": "our DFT code", "known_error": "In our tests on 61 crystals, our DFT code and VASP agreed within 0.05 eV on a centre and 1 point on a share nine times in ten, but another choice of orbitals often changes a share by 10 to 60% of itself, and typically moves a centre by 0.1 eV, or by 0.3 for an early metal's d and 0.7 for a metal's p."}, "notes": ["Our DFT code projects the states on free atoms' orbitals, made orthogonal by Löwdin's method, and our own script averages over energy, so counts and shares are approximate.", "A shell's centre is the mean energy of the middle 80% of its filled states, over all its element's atoms, and its marks are the means around their 10% and 90% points. Its count includes its share of the bonds, so a formally empty shell has one too.", "Energies are from the Fermi level, and states are counted down to −12 eV, or −17 for Cr 3d. A shell may have gaps between its marks, so its centre is a mean and needn't be a level. Weight in a distant band can pull a mark far out, and the centre too.", "Densities of states are of both spins, and are converged to about 5%, except beside narrow peaks and in dips. Those at the Fermi level are averaged over about 0.1 eV, so beside a steep edge they take in its tail.", "The rest of the states lies in shells that aren't named, such as most elements' outer s, or in no orbital, as between the atoms. Most metals' empty p shells aren't projected on, so their neighbours' counts and shares take in part of that weight.", "The remaining notes are on the crystal's structure and ground state.", "r²SCAN puts the magnetic metals Cr, Fe and Co too low in energy beside many of their compounds, so one that has been made can seem unstable, most of all where that element is among its competing phases.", "r²SCAN can give a metal moments that are too large, or that the real one lacks, and can choose the wrong order."], "structure": {"cell": {"a": 13.858, "b": 3.94, "c": 6.122, "beta": 106.06}, "sites": [["Cr", "4i", 0.2752, 0, 0.3598], ["Fe", "2a", 0, 0, 0], ["Pd", "4i", 0.0949, 0, 0.4513], ["Pd", "4i", 0.1793, 0, 0.9145], ["Pd", "4i", 0.3605, 0, 0.813], ["Pd", "4i", 0.4565, 0, 0.2683]], "relaxed_in": "r²SCAN", "starting_structure": "a calculated one from the Alexandria database"}, "values": {"filled_shells": {"Cr 3d": {"electrons_per_atom": 4.8, "centre_eV": -1.83, "lower_mark_eV": -4.3, "upper_mark_eV": -0.4}, "Fe 3d": {"electrons_per_atom": 6.3, "centre_eV": -4.08, "lower_mark_eV": -5.4, "upper_mark_eV": -1.3}, "Pd 4d": {"electrons_per_atom": 9.3, "centre_eV": -2.9, "lower_mark_eV": -4.8, "upper_mark_eV": -0.9}}, "states_at_the_fermi_level_per_eV_per_atom": 0.79, "mean_states_per_eV_per_atom_in_ranges_from_the_fermi_level": {"−1.5 to 0 eV": 1.33, "−0.3 to 0 eV": 0.93, "0 to 0.3 eV": 0.76, "0 to 1.5 eV": 0.62}, "shares_at_the_fermi_level_percent": {"Pd 4d": 52, "Cr 3d": 28, "Fe 3d": 7, "the rest": 14}, "states_at_the_fermi_level_per_eV_per_atom_of_its_element": {"Cr 3d": 1.2, "Fe 3d": 0.61, "Pd 4d": 0.56}}, "ground_state": {"method": "r²SCAN", "program": "our DFT code", "energy_above_hull_meV_per_atom": 19, "magnetic_order": "antiferromagnetic"}, "notes_on_the_results": {"notes": ["Within 1.5 eV of the Fermi level the density of states, per eV and atom and averaged over about 0.1 eV, is highest (1.75) at the lower end of that range. Within 1.5 eV of the Fermi level it is lowest (0.34) at the upper end of that range."]}, "run_times": {"this_property": ["Our DFT code, r²SCAN single point with density of states (22 atoms, 162 k-points, 935-point k-mesh for the density of states, spin-polarised): 4.6 min on 16 vCPUs (AMD EPYC)."]}}